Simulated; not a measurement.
{"formula": "BaAg2TiO4", "space_group": "I222", "property": "lattice thermal conductivity", "of": {"temperature_K": 600}, "method": {"name": "the phonons' Boltzmann equation by relaxation times, with three-phonon and isotope scattering, and wave-like tunnelling between branches, on forces from r²SCAN", "program": "The DFT code and phono3py 4.13, with our own scripts for the force constants", "known_error": "In our tests near 300 K, some in PBEsol, crystals that were too anharmonic for this method or had imaginary modes came out at 0.3 to 4 times the measured value."}, "notes": ["The crystal is taken as perfectly ordered, and any mixing of its elements on one kind of site, as in a solid solution, would usually lower the conductivity, and greatly if their masses differ widely.", "Wavevectors q are in the reciprocal axes of the conventional cell.", "The remaining notes are on the crystal's structure and ground state.", "r²SCAN puts Cu's and Ag's filled d levels too high, so such a compound's gap is typically 0.8 to 1.5 eV too narrow, and can close."], "caution": "Some of these results are doubtful; see the notes after them.", "values": {}, "structure": {"cell": {"a": 5.828, "b": 6.063, "c": 7.119}, "sites": [["Ag", "4i", 0, 0, 0.2917], ["Ba", "2b", 0.5, 0, 0], ["Ti", "2d", 0, 0.5, 0], ["O", "8k", 0.1741, 0.3237, 0.1534]], "relaxed_in": "r²SCAN", "starting_structure": "a calculated one from the Alexandria database"}, "ground_state": {"method": "r²SCAN", "program": "dft", "energy_above_hull_meV_per_atom": 102, "magnetic_order": "none"}, "notes_on_the_results": {"notes": ["The conductivity isn't settled, since the fitted force constants give imaginary phonons, among them a long sound wave of 5i cm⁻¹ at q = (1/9, 0, 0) (in the Brillouin zone of I222), with 48% of its kinetic energy on Ag, 29% on Ba, 14% on O and 10% on Ti, which may be the fit's error or a real instability.", "With the imaginary modes simply left out, phono3py gives 0.80 W/(m K) at 600 K, as a mean over directions, with principal values from 0.75 to 0.90. That is by relaxation times and tunnelling, and without four-phonon scattering. It may be far off, and counts as no value. In our test in DFT, five real crystals with modes of up to 110i cm⁻¹ came out at 0.3 to 1.9 times their measured conductivities.", "A separate calculation of its harmonic spectrum, by frozen waves, found no imaginary mode at its own wavevectors."]}, "run_times": {"this_property": ["Drawing of randomly displaced supercells: 1 s on 4 vCPUs (Intel Xeon).", "r²SCAN single point, 44 runs: from 17 s (40 atoms, 12 k-points) to 72 s (40 atoms, 24 k-points) on 16 vCPUs, summing to 19 min.", "r²SCAN single point, 138 runs: from 20 s (24 atoms, 12 k-points) to 78 s (40 atoms, 9 k-points) on 4 vCPUs, summing to 1.7 h.", "r²SCAN DFPT permittivity and Born charges with their ground state (8 atoms, 5×5×5 k-mesh, 6×6×6 k-mesh for the field's response in a reduced basis): 2.5 min on 16 vCPUs (AMD EPYC).", "phono3py, harmonic phonons, after a fit of force constants to given forces (8 atoms, 1,458 q-points): 39 s on 16 vCPUs (Intel Xeon).", "phono3py, phonon Boltzmann transport by relaxation times with three-phonon scattering, after a fit of force constants to given forces (8 atoms, 1,458 q-points): 2.6 min on 16 vCPUs (Intel Xeon).", "Together these used 13 vCPU-hours."]}}